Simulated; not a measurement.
{"material": "amorphous Si₇₀B₂₄Zr₆ oxynitride with 22% N", "family": "silicate glasses and oxynitrides", "design": {"base": "Si", "second": "Zr", "second_percent": 6, "third": "B", "third_percent": 24, "fourth": null, "fourth_percent": 0, "nitrogen": 22}, "nominal_atomic_percent": {"B": 8.91, "N": 13.83, "O": 49.04, "Si": 25.99, "Zr": 2.23}, "method": "One cell of this glass, which learned potentials quenched from the melt and DFT then relaxed. One cell's values scatter about the glass's. Springs kept the hot anions from pairing. So fast a quench leaves more disorder than a real glass has, and the composition may really crystallise or unmix. VASP then calculated the cells in r²SCAN+rVV10 at one k-point, without spin. A cell counts as relaxed if no force is over 0.15 eV/Å. A learned potential proposes how the ions follow a strain or a field, and directions in which it slides are pinned. That can leave one cell's modulus a fifth too high. The moduli are Voigt's averages, an upper bound. Neighbours are counted within 1.32 times the cation's usual distance to its three nearest anions, and their means are over the cations. The mean bond length averages each kind of bond's median. The formation energy is from the elements' crystals and molecules, whose runs had their own cutoff and k-meshes, with no correction. The electrons' responses are plain r²SCAN's. The spectrum is of independent electrons on a finer mesh, with the empty bands raised by HSE06's shift. Tauc's line is fitted where α is 30,000 to 200,000 per cm, and no gap is given where it ends well below the cells' lowest transitions. The index is at 633 nm, from ε∞ in a finite field, with that spectrum's dispersion.", "check_against_measurements": {"summary": "Against measurements on dense films and bulk glasses of oxides and oxynitrides, this method's mean error, and its root-mean-square error in a change, were: density 1% low and 5% (45 cases); Young's modulus 18% low and 21% (29 cases); index 1% high and 3% (34 cases); dielectric constant κ 3% low and 37% (76 cases); Tauc gap 13% low and 23% (31 cases, and 1 with no value). Over amorphous materials of all sorts, they were 1% high and 2% for 50 bond lengths, and 1% high and 13% for 53 coordination numbers. No formation energy or thermal conductivity was compared.", "properties": {"density": {"bar": "met", "least_change_taken_as_resolved": "12%"}, "Young's modulus": {"bar": "missed, with an error in a change of 21% (23% among films), against a bar of 11% and 64% for predicting no change", "least_change_taken_as_resolved": "26%"}, "refractive index": {"bar": "missed, with an error in a change of 4.1% among films, against a bar of 3.5% and 19% for predicting no change", "least_change_taken_as_resolved": "7%"}, "dielectric constant κ": {"bar": "missed, with an error in a change of 37% (45% among films), against a bar of 15% and 90% for predicting no change", "least_change_taken_as_resolved": "57%"}, "Tauc gap": {"bar": "missed, with an error in a change of 23%, against a bar of 9% and 39% for predicting no change", "least_change_taken_as_resolved": "26%"}, "mean bond length": {"bar": "missed, with an error in a change of 2.7% among films, against a bar of 2% and 22% for predicting no change", "least_change_taken_as_resolved": "4%"}, "mean coordination number": {"bar": "missed, with an error in a change of 13% (15% among films), against a bar of 10% and 69% for predicting no change", "least_change_taken_as_resolved": "17%"}}}, "caution": "Some of these results are doubtful; see the notes after them.", "atoms_in_the_cell": {"B": 9, "N": 13, "O": 48, "Si": 25, "Zr": 2}, "density_g_per_cm3": 2.616, "youngs_modulus_gpa": 83.248, "mean_coordination": 3.833, "mean_bond_length_angstrom": 1.632, "formation_energy_ev_per_atom": -2.454, "bulk_modulus_gpa": 42.876, "shear_modulus_gpa": 35.382, "failures": [], "structure_from_the_learned_potential": {"cubic_cell_side_angstrom": 10.725, "positions_angstrom": {"B": [[1.35, 8.598, 7.644], [7.192, 0.02, 0.493], [4.864, 8.283, 1.844], [1.363, 7.305, 5.219], [10.473, 7.512, 5.924], [3.97, 3.989, 6.029], [5.511, 0.046, 9.158], [0.151, 10.479, 8.624], [4.526, 0.012, 5.346]], "N": [[10.131, 5.018, 10.44], [0.946, 3.116, 9.091], [0.34, 0.413, 9.921], [0.181, 6.506, 4.97], [10.484, 0.805, 7.695], [0.979, 4.083, 3.805], [3.351, 4.108, 10.239], [7.648, 3.827, 0.881], [7.421, 6.814, 0.974], [1.042, 7.808, 6.52], [3.548, 8.317, 2.322], [9.228, 4.399, 3.945], [1.174, 10.587, 1.965]], "O": [[3.291, 3.761, 2.286], [10.046, 4.892, 7.723], [3.862, 9.917, 4.496], [10.273, 1.856, 3.054], [4.616, 9.739, 9.159], [5.286, 2.567, 1.052], [2.458, 1.631, 0.19], [4.752, 3.154, 6.802], [3.77, 0.758, 6.194], [3.198, 1.894, 8.47], [2.107, 1.717, 3.625], [0.261, 0.163, 4.847], [8.083, 6.595, 7.302], [5.509, 7.097, 7.375], [0.309, 9.173, 8.329], [7.689, 9.483, 0.691], [5.891, 0.153, 5.341], [2.058, 7.866, 4.186], [7.816, 4.689, 9.099], [6.058, 5.529, 5.284], [7.057, 8.071, 9.235], [5.582, 0.951, 8.13], [7.928, 9.704, 4.202], [8.466, 0.599, 6.033], [8.34, 7.261, 3.686], [3.488, 3.537, 4.854], [9.475, 8.395, 5.731], [7.136, 9.09, 6.78], [2.625, 8.759, 8.07], [5.899, 8.097, 2.821], [6.784, 2.727, 3.264], [6.76, 5.464, 2.867], [1.831, 5.884, 0.736], [6.389, 0.278, 10.159], [9.182, 2.532, 9.706], [10.244, 2.486, 5.622], [7.493, 1.036, 1.347], [3.764, 5.285, 6.447], [0.2, 7.767, 0.466], [2.433, 9.546, 10.668], [7.876, 3.993, 6.518], [10.597, 6.137, 2.305], [4.386, 7.472, 5.062], [1.606, 5.701, 8.878], [10.37, 8.805, 3.183], [5.308, 8.416, 0.546], [5.18, 5.165, 0.904], [3.516, 7.162, 9.875]], "Si": [[10.069, 0.925, 6.032], [6.974, 7.733, 7.652], [9.119, 8.619, 4.136], [3.359, 8.773, 9.517], [2.507, 2.718, 9.667], [0.774, 0.794, 3.356], [0.197, 6.164, 0.72], [3.634, 8.402, 4.008], [10.534, 1.843, 9.098], [4.356, 1.69, 7.378], [6.764, 5.242, 1.205], [8.708, 3.993, 10.28], [6.888, 8.183, 0.094], [7.342, 10.236, 5.627], [4.239, 3.82, 0.981], [10.308, 3.096, 4.118], [0.33, 4.71, 8.966], [2.47, 3.307, 3.613], [10.595, 5.401, 3.74], [6.817, 2.47, 1.67], [7.132, 7.072, 2.688], [1.599, 0.233, 0.347], [2.711, 5.757, 10.088], [4.938, 6.349, 6.059], [8.408, 5.023, 7.608]], "Zr": [[7.302, 4.154, 4.599], [1.274, 8.506, 2.014]]}}, "structure_relaxed_by_dft": {"cubic_cell_side_angstrom": 10.703, "positions_angstrom": {"B": [[1.363, 8.57, 7.626], [7.221, 0.011, 0.486], [4.868, 8.257, 1.835], [1.357, 7.274, 5.206], [10.453, 7.491, 5.923], [3.95, 3.991, 6.025], [5.538, 0.048, 9.128], [0.158, 10.441, 8.616], [4.489, 0.021, 5.317]], "N": [[10.112, 5.0, 10.412], [0.949, 3.106, 9.052], [0.351, 0.413, 9.906], [0.169, 6.479, 4.968], [10.462, 0.787, 7.678], [0.962, 4.079, 3.777], [3.341, 4.109, 10.219], [7.636, 3.806, 0.887], [7.43, 6.793, 0.989], [1.057, 7.768, 6.515], [3.55, 8.279, 2.311], [9.187, 4.383, 3.932], [1.186, 10.552, 1.97]], "O": [[3.293, 3.772, 2.286], [10.018, 4.887, 7.701], [3.824, 9.912, 4.457], [10.242, 1.839, 3.045], [4.632, 9.728, 9.14], [5.266, 2.548, 1.04], [2.445, 1.648, 0.212], [4.74, 3.148, 6.785], [3.743, 0.754, 6.19], [3.212, 1.871, 8.477], [2.096, 1.721, 3.619], [0.262, 0.151, 4.843], [8.062, 6.586, 7.261], [5.487, 7.087, 7.388], [0.317, 9.134, 8.321], [7.728, 9.455, 0.691], [5.857, 0.163, 5.311], [2.028, 7.852, 4.157], [7.789, 4.696, 9.086], [6.021, 5.536, 5.281], [7.075, 8.058, 9.212], [5.597, 0.951, 8.091], [7.898, 9.684, 4.182], [8.435, 0.608, 6.007], [8.327, 7.233, 3.713], [3.469, 3.556, 4.843], [9.473, 8.402, 5.729], [7.104, 9.078, 6.753], [2.638, 8.752, 8.047], [5.892, 8.069, 2.832], [6.741, 2.707, 3.265], [6.746, 5.44, 2.875], [1.827, 5.901, 0.734], [6.437, 0.263, 10.111], [9.161, 2.527, 9.665], [10.224, 2.481, 5.612], [7.482, 1.026, 1.357], [3.736, 5.282, 6.461], [0.181, 7.761, 0.441], [2.448, 9.538, 10.646], [7.845, 3.975, 6.508], [10.568, 6.144, 2.294], [4.343, 7.485, 5.088], [1.602, 5.7, 8.857], [10.338, 8.789, 3.171], [5.335, 8.4, 0.547], [5.179, 5.153, 0.904], [3.528, 7.156, 9.857]], "Si": [[10.044, 0.919, 6.024], [6.96, 7.725, 7.633], [9.1, 8.608, 4.139], [3.375, 8.767, 9.492], [2.501, 2.715, 9.649], [0.774, 0.781, 3.353], [0.183, 6.156, 0.705], [3.608, 8.387, 3.994], [10.514, 1.83, 9.068], [4.354, 1.683, 7.367], [6.761, 5.228, 1.207], [8.684, 3.979, 10.257], [6.914, 8.161, 0.097], [7.307, 10.226, 5.602], [4.231, 3.812, 0.976], [10.278, 3.087, 4.104], [0.333, 4.698, 8.936], [2.458, 3.311, 3.602], [10.548, 5.393, 3.726], [6.794, 2.454, 1.669], [7.126, 7.048, 2.703], [1.606, 0.238, 0.359], [2.712, 5.757, 10.064], [4.902, 6.351, 6.068], [8.38, 5.016, 7.59]], "Zr": [[7.255, 4.14, 4.595], [1.259, 8.47, 2.004]]}}, "notes_on_the_results": {"known_limit": "Over the 6 cells of amorphous Si₇₀B₂₄Zr₆ oxynitride with 22% N, 8 of the 53 B atoms have only two neighbours. The learned potential's fast quench often leaves such atoms, so boron's coordination here, and the properties that depend on it, needn't be a real glass's."}, "run_times": ["melt and quench on the learned potential PET-MAD-S 1.6 (with VASP's single points, to correct its pressure), 6 runs (97 to 102 atoms): 2,485 to 4,484 s each on 4 vCPUs (Intel Xeon).", "r²SCAN+rVV10 relaxation in VASP, 6 runs (97 to 102 atoms): 206 to 489 s each on 16 vCPUs (AMD EPYC, Intel Xeon).", "r²SCAN response to a field in VASP, 4 runs (97 to 102 atoms): 696 to 1,296 s each on 16 vCPUs (AMD EPYC, Intel Xeon).", "r²SCAN response to a field in VASP (again, by damped steps, as the Born charges had missed their sum rule), 2 runs (97 atoms): 1,379 to 2,317 s each on 16 vCPUs (AMD EPYC).", "r²SCAN+rVV10 force constants in VASP, 4 runs (97 to 102 atoms): 400 to 451 s each on 16 vCPUs (AMD EPYC, Intel Xeon).", "r²SCAN+rVV10 elastic constants in VASP, 6 runs (97 to 102 atoms): 504 to 1,819 s each on 16 vCPUs (AMD EPYC, Intel Xeon).", "HSE06 levels in VASP, 4 runs (97 to 102 atoms): 101 to 230 s each on 16 vCPUs (AMD EPYC).", "r²SCAN optical spectrum in VASP, 4 runs (97 to 102 atoms): 322 to 782 s each on 16 vCPUs (AMD EPYC, Intel Xeon)."]}